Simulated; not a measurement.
{"formula": "C23H14O", "space_group": "P-1", "property": "Bader charges", "method": {"name": "r²SCAN+rVV10, with Bader's analysis of the density", "program": "our DFT code", "known_error": "In our tests on over 100 crystals, our DFT code's and VASP's mean charges of an element differed by 0.01 e in the median, and by about 0.3 e at most, in perchlorates, where our DFT code's match a calculation with all the electrons."}, "notes": ["Sites are numbered by element in the order of the structure's list, and are given only where an element's atoms differ by 0.05 e or more.", "A Bader charge is not an oxidation state: in a salt it's usually smaller, and in an alloy it also counts how the atoms share the space.", "Our own script averages the atoms' charges, and gives any maximum of the density on a bond between two like atoms of a non-metal or metalloid to those atoms."], "caution": "The crystal's structure or ground state is in some doubt; see the notes after the results.", "values": {"mean_charges_e": {"C": 0.02, "H": 0.06, "O": -1.18}, "charges_of_unlike_sites_e": {"C1": -0.04, "C2": -0.04, "C3": -0.06, "C4": -0.02, "C5": -0.03, "C6": -0.04, "C7": -0.04, "C8": -0.04, "C9": 0.0, "C10": -0.03, "C11": -0.03, "C12": -0.05, "C13": 0.0, "C14": 0.0, "C15": 1.01, "C16": 0.0, "C17": -0.01, "C18": -0.04, "C19": -0.04, "C20": 0.0, "C21": -0.02, "C22": -0.05, "C23": -0.03, "H1": 0.06, "H2": 0.06, "H3": 0.04, "H4": 0.04, "H5": 0.05, "H6": 0.04, "H7": 0.05, "H8": 0.1, "H9": 0.07, "H10": 0.05, "H11": 0.09, "H12": 0.05, "H13": 0.03, "H14": 0.05}, "mean_basin_volumes_Å3": {"C": 10.5, "H": 6.6, "O": 17.4}}, "structure": {"cell": {"a": 7.897, "b": 9.438, "c": 9.7, "alpha": 101.34, "beta": 95.61, "gamma": 92.74}, "sites": [["C", "2i", 0.0142, 0.4676, 0.1679], ["C", "2i", 0.0814, 0.8153, 0.9712], ["C", "2i", 0.0889, 0.2371, 0.0431], ["C", "2i", 0.1013, 0.2607, 0.4532], ["C", "2i", 0.1206, 0.0053, 0.3396], ["C", "2i", 0.137, 0.3789, 0.1126], ["C", "2i", 0.1428, 0.3737, 0.5676], ["C", "2i", 0.1571, 0.5833, 0.8474], ["C", "2i", 0.1613, 0.1241, 0.4559], ["C", "2i", 0.1824, 0.8737, 0.3417], ["C", "2i", 0.2036, 0.7256, 0.918], ["C", "2i", 0.2474, 0.357, 0.6874], ["C", "2i", 0.2669, 0.1036, 0.577], ["C", "2i", 0.2863, 0.8484, 0.4619], ["C", "2i", 0.2946, 0.4879, 0.8002], ["C", "2i", 0.3125, 0.2213, 0.6938], ["C", "2i", 0.3275, 0.965, 0.58], ["C", "2i", 0.3492, 0.7131, 0.4674], ["C", "2i", 0.4183, 0.1956, 0.8136], ["C", "2i", 0.4324, 0.9426, 0.7004], ["C", "2i", 0.4499, 0.6921, 0.5863], ["C", "2i", 0.4746, 0.062, 0.816], ["C", "2i", 0.4922, 0.8057, 0.7011], ["H", "2i", 0.0501, 0.5786, 0.2204], ["H", "2i", 0.0215, 0.2764, 0.3606], ["H", "2i", 0.0389, 0.0233, 0.2489], ["H", "2i", 0.119, 0.9256, 0.0258], ["H", "2i", 0.0983, 0.4799, 0.5647], ["H", "2i", 0.1538, 0.7859, 0.2505], ["H", "2i", 0.1839, 0.1679, -0.0019], ["H", "2i", 0.2689, 0.4208, 0.1222], ["H", "2i", 0.3366, 0.7635, 0.9294], ["H", "2i", 0.3199, 0.6247, 0.3764], ["H", "2i", 0.4554, 0.2853, 0.9017], ["H", "2i", 0.4266, 0.2115, 0.2075], ["H", "2i", 0.4432, 0.9561, 0.0936], ["H", "2i", 0.4977, 0.5872, 0.5901], ["O", "2i", 0.4425, 0.5194, 0.8528]], "relaxed_in": "r²SCAN+rVV10", "starting_structure": "a measured one from the Crystallography Open Database"}, "ground_state": {"method": "r²SCAN+rVV10", "program": "our DFT code", "energy_above_hull_meV_per_atom": 164, "magnetic_order": "none"}, "notes_on_the_results": {"notes": ["The remaining notes are on the crystal's structure and ground state.", "Its volume ends 7% smaller than in the measured structure from which it began. The calculation leaves out thermal and zero-point expansion.", "In our tests on crystals of molecules, so narrow a gap in r²SCAN+rVV10 was typically 25 to 40% narrower than HSE06's, which may itself be too narrow."]}, "run_times": {"this_property": ["Our DFT code, r²SCAN+rVV10 single point with Bader charges (76 atoms, 60 k-points): 42 s on 16 vCPUs (AMD EPYC)."]}}